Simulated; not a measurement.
{"formula": "NdAl3(BO3)4", "space_group": "C2/c", "property": "lattice thermal conductivity", "of": {"temperature_K": 600}, "method": {"name": "the phonons' Boltzmann equation with three-phonon, four-phonon and isotope scattering, and wave-like tunnelling between branches, on forces from r²SCAN", "program": "Our DFT code, phono3py 4.13 and FourPhonon 1.3, with our own scripts for the force constants", "known_error": "In our test of r²SCAN near 300 K on 44 crystals that are bonded in three dimensions, it lay typically 13% above single crystals' measured values and 50% above polycrystals', and one in ten was off by a factor of 2."}, "notes": ["The crystal is taken as perfectly ordered, and any mixing of its elements on one kind of site, as in a solid solution, would usually lower the conductivity, and greatly if their masses differ widely.", "The conductivity is a mean over directions, for the perfect lattice as it is at 0 K, whether or not that survives to this temperature.", "The force constants were fitted to the forces in 70 randomly displaced supercells, with Born charges found by perturbation theory in our DFT code with r²SCAN.", "The strongest bonds set the cubic forces' share, which says little of a loosely held atom.", "The carriers' medians are weighted by the heat that each mode carries, and that of the free path needn't be the product of the other two. These medians follow whichever modes still carry the heat, so more scattering can raise them.", "Branches are counted from the lowest at each wavevector.", "The phonons' mesh has 150 wavevectors, and a listed mode's share of the heat is that of all its equivalent wavevectors together. The modes nearest Γ also stand for the longer waves that the mesh misses, so their shares, and those of the lowest frequencies, depend on the mesh.", "Tunnelling between branches is in the conductivity, and is left out of the shares of the heat and of the medians.", "The 4f levels of Nd, which scatter phonons and hold heat in a real crystal, are left out.", "Wavevectors q are in the reciprocal axes of the conventional cell.", "Our tests of these vibrations against measurement had no crystal with a partly filled 4f shell in the core.", "The remaining notes are on the crystal's structure and ground state.", "Nd is calculated as trivalent, with its 4f electrons held in the core, so their moment and levels are left out. Its PAW file is pslibrary's, regenerated with an added f projector that was set by agreement with VASP.", "The gap in r²SCAN is usually too narrow, but the 4f levels that are left out, above all Pr's and Tb's, can really lie inside a wide gap, and make the real one narrower still."], "structure": {"cell": {"a": 7.262, "b": 9.364, "c": 11.132, "beta": 103.38}, "sites": [["Nd", "4e", 0, 0.0374, 0.25], ["Al", "4e", 0, 0.5894, 0.25], ["Al", "8f", 0.0556, 0.2505, 0.5286], ["B", "8f", 0.1929, 0.3151, 0.2221], ["B", "8f", 0.2483, 0.4711, 0.9943], ["O", "8f", 0.0613, 0.2435, 0.1369], ["O", "8f", 0.0956, 0.099, 0.9387], ["O", "8f", 0.0951, 0.3978, 0.9256], ["O", "8f", 0.1602, 0.2628, 0.7053], ["O", "8f", 0.187, 0.4581, 0.2423], ["O", "8f", 0.2494, 0.1191, 0.4963]], "relaxed_in": "r²SCAN", "starting_structure": "a calculated one from the Materials Project"}, "values": {"conductivity_W_per_m_K": 4.2, "conductivity_by_axis_W_per_m_K": {"a": 4.3, "b": 5.2, "c": 3.1}, "isotopically_pure_conductivity_W_per_m_K": 4.3, "conductivity_in_100_nm_grains_W_per_m_K": 3.8, "conductivity_by_axis_within_one_100_nm_grain_W_per_m_K": {"a": 3.8, "b": 4.5, "c": 2.8}, "frequency_below_which_heat_is_carried_in_100_nm_grains_cm-1": {"50%": 131, "90%": 380}, "percent_of_heat_by_the_lowest_three_branches_in_100_nm_grains": 36, "lattice_thermal_diffusivity_mm2_per_s": 1.1, "isochoric_heat_capacity_MJ_per_m3_K": 3.73, "heat_carriers": {"median_free_path_nm": 7.4, "median_speed_km_per_s": 3.0, "median_lifetime_ps": 2.6, "percent_of_heat_capacity_that_carries_half_the_heat": 1.6}, "frequency_below_which_heat_is_carried_cm-1": {"50%": 110, "90%": 348}, "percent_of_heat_by_frequency_cm-1": {"0 to 50": 15, "50 to 100": 32, "100 to 150": 14, "150 to 200": 14, "200 to 250": 6, "250 to 300": 5, "300 to 350": 3, "350 to 400": 2, "400 to 450": 2, "450 to 500": 1, "over 500": 5}, "percent_of_heat_by_branch": {"1": 21, "2": 15, "3": 7, "4": 3, "5": 5, "6": 3, "7 to 120": 46}, "modes_that_carry_the_most_heat": [{"branch": 1, "at": "q = (0, 1/5, 0)", "equivalent_wavevectors": 2, "frequency_cm-1": 29, "speed_km_per_s": 4.0, "lifetime_ps": 32, "percent_of_heat": 3.3}, {"branch": 3, "at": "q = (0, 1/5, 0)", "equivalent_wavevectors": 2, "frequency_cm-1": 65, "speed_km_per_s": 7.5, "lifetime_ps": 8.3, "percent_of_heat": 3.0}, {"branch": 1, "at": "q = (1/5, 0, 0)", "equivalent_wavevectors": 2, "frequency_cm-1": 44, "speed_km_per_s": 4.5, "lifetime_ps": 14, "percent_of_heat": 2.6}, {"branch": 1, "at": "q = (1/5, 1/5, −1/3)", "equivalent_wavevectors": 4, "frequency_cm-1": 55, "speed_km_per_s": 3.3, "lifetime_ps": 11, "percent_of_heat": 2.0}, {"branch": 2, "at": "q = (1/5, 1/5, 0)", "equivalent_wavevectors": 4, "frequency_cm-1": 54, "speed_km_per_s": 4.0, "lifetime_ps": 8.0, "percent_of_heat": 2.0}, {"branch": 1, "at": "q = (1/5, 1/5, 0)", "equivalent_wavevectors": 4, "frequency_cm-1": 45, "speed_km_per_s": 3.3, "lifetime_ps": 12, "percent_of_heat": 1.9}, {"branch": 1, "at": "q = (0, 1/5, 1/3)", "equivalent_wavevectors": 4, "frequency_cm-1": 54, "speed_km_per_s": 3.4, "lifetime_ps": 9.3, "percent_of_heat": 1.8}, {"branch": 2, "at": "q = (0, 1/5, 0)", "equivalent_wavevectors": 2, "frequency_cm-1": 37, "speed_km_per_s": 4.9, "lifetime_ps": 11, "percent_of_heat": 1.7}], "heat_capacity_weighted_anharmonic_linewidth_percent_of_frequency": 2.4, "cubic_forces_at_classical_thermal_displacements_percent_of_harmonic": 16, "four_phonon_percent_of_heat_carrying_phonons_scattering": 11, "tunnelling_percent_of_conductivity": 28}, "ground_state": {"method": "r²SCAN", "program": "our DFT code", "energy_above_hull_meV_per_atom": 0, "magnetic_order_without_4f_moments": "none"}, "notes_on_the_results": {"notes": ["The conductivity would be 10% higher without four-phonon scattering, and unchanged in the relaxation-time approximation.", "Our own correction for the longest sound waves, which phono3py's mesh samples poorly, gives 9% of the conductivity.", "The grains' walls are taken to scatter every phonon. The conductivity in grains includes 1.2 W/(m K) of tunnelling, which was calculated again with the walls' scattering added to the modes' widths. The values by axis within one grain include tunnelling.", "Tunnelling isn't calculated again for the mean values without four-phonon scattering and with one isotope of each element, but is held at 1.2 W/(m K).", "By the fitted force constants, the lowest optical mode at Γ is 60 cm⁻¹, with 75% of its kinetic energy on Nd and 20% on O; and the lowest mode of the waves that double the cell, at q = (0, 0, 1/2), is 50 cm⁻¹, with 60% of its kinetic energy on Nd and 25% on O. A mode can be low because its atoms are heavy, so these shares needn't show which atom is held most loosely.", "A separate calculation of its harmonic spectrum, by frozen waves, found no imaginary mode at its own wavevectors."]}, "run_times": {"this_property": ["Drawing of randomly displaced supercells: 5 s on 4 vCPUs (AMD EPYC).", "Our DFT code, r²SCAN single point, 74 runs: from 5 s (120 atoms, 2 k-points) to 45 s (200 atoms, 4 k-points) on 16 vCPUs, summing to 16 min.", "Our DFT code, r²SCAN DFPT permittivity and Born charges with their ground state (40 atoms, 30 k-points): 94 s on 16 vCPUs (AMD EPYC).", "phono3py and FourPhonon, phonon Boltzmann transport with three-phonon scattering and randomly sampled four-phonon processes, after a fit of force constants to given forces (40 atoms, 150 three-phonon q-points): 15 min on 16 vCPUs (Intel Xeon).", "Together these used 8.6 vCPU-hours."]}}